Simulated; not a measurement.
{"formula": "Zr3NiAl2C", "space_group": "Fd-3m", "property": "electric field gradients and quadrupole couplings", "method": {"name": "r²SCAN", "program": "our DFT code", "known_error": "In our tests on 74 crystals, 83 quadrupole couplings of various elements lay typically 10% from the measured ones, and within 25% four times in five, though small ones can be far off."}, "notes": ["The gradients are for atoms at rest. Vzz is the tensor's principal value of largest size. A coupling is the size of eQVzz/h, for the isotope's tabulated quadrupole moment Q (Stone, IAEA, INDC(NDS)-0833, 2021).", "The gradient at Ni is less sure than the known error says. In our repeats of gradients over 0.3 × 10²¹ V/m² that passed our other checks, our DFT code's and VASP's sizes differed by over a quarter at 17 of 48 sites of Ni and 12 of 44 of Ir, against 4% of all others."], "caution": "Some of these results are doubtful; see the notes after them.", "structure": {"origin_choice": 2, "cell": {"a": 12.118}, "sites": [["Zr", "48f", 0.4312, 0.125, 0.125], ["Ni", "16c", 0, 0, 0], ["Al", "32e", 0.2035, 0.2035, 0.2035], ["C", "16d", 0.5, 0.5, 0.5]], "relaxed_in": "r²SCAN", "starting_structure": "a guess, made by putting other elements into another crystal's structure, and relaxing or resizing it with learned potentials"}, "values": {"sites": {"Zr": {"Vzz_1e21_V_per_m2": -11.1, "asymmetry": 0.28, "isotope": "91Zr", "quadrupole_coupling_size_MHz": 47.0, "highest_NQR_line_MHz": 13.9}, "Ni": {"Vzz_1e21_V_per_m2": -0.35, "asymmetry": 0.0, "isotope": "61Ni", "quadrupole_coupling_size_MHz": 1.36, "highest_NQR_line_MHz": 0.68}, "Al": {"Vzz_1e21_V_per_m2": -0.08, "asymmetry": 0.0, "Vzz_axis": "along ⟨111⟩", "isotope": "27Al", "quadrupole_coupling_size_MHz": 0.274, "highest_NQR_line_MHz": 0.082}, "C": {"Vzz_1e21_V_per_m2": -0.22, "asymmetry": 0.0}}}, "ground_state": {"method": "r²SCAN", "program": "our DFT code", "energy_above_hull_meV_per_atom": 0, "magnetic_order": "none"}, "notes_on_the_results": {"notes": ["Among the atoms of Al, Vzz lies along 4 different directions.", "By Löwdin's projections, Al's p orbital along the axis of Vzz holds 0.83 electrons, and the two across it 0.89 each on average. These counts move charge from anions to cations, so they compare only between sites with like neighbours, and to about 0.03 electron. In our tests an imbalance of under 0.2 electron followed the gradient poorly.", "At Zr, Ni and C, a coarser mesh of k-points may change the gradient by up to a quarter, or by 0.04 × 10²¹ V/m² where it is small."]}, "run_times": {"this_property": ["Our DFT code, r²SCAN single point with electric field gradients (28 atoms, 6×6×6 k-mesh): 10 s on 16 vCPUs (AMD EPYC).", "Our DFT code, r²SCAN single point with electric field gradients (28 atoms, 5×5×5 k-mesh): 32 s on 4 vCPUs (Intel Xeon).", "Our DFT code, r²SCAN single point (28 atoms, 6×6×6 k-mesh): 14 s on 16 vCPUs (AMD EPYC).", "Together these used 8.5 vCPU-minutes."]}}